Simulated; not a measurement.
{"formula": "Eu2SiO4", "space_group": "Pnma", "property": "effective masses", "method": {"name": "r²SCAN without spin–orbit coupling or phonons, as the bare bands' conductivity masses, averaged over each edge's carriers at 300 K", "program": "The DFT code and BoltzTraP2 26.3.1", "known_error": "We have no test on magnets or on bands as narrow as its holes', whose masses depend strongly on the functional, and whose real carriers often hop as small polarons."}, "notes": ["A carrier's mass is the harmonic mean over directions.", "The distance to the next band is the least at one k-point, among the states within 0.1 eV of the edge.", "A density-of-states mass is that of one band with both spins which would hold as many carriers.", "Spin–orbit coupling on its heavy atoms can change the masses markedly.", "The moments are held in their order, which a real crystal may have lost at 300 K. Another order, even of nearly the same energy, can halve or double a heavy mass.", "Values are capped at 50 mₑ. A heavier mass is only rough, and the interpolation's noise can make it far too light.", "r²SCAN puts europium's filled 4f states too high, so the holes here may be theirs where a real crystal's aren't.", "The remaining notes are on the crystal's structure and ground state.", "r²SCAN can make the volume of a compound of divalent Eu 5% too small.", "r²SCAN puts europium's filled 4f states too high, so the real gap may be much wider than r²SCAN's.", "r²SCAN can choose the wrong magnetic order, or give one to a crystal that really has none."], "caution": "Some of these results are doubtful; see the notes after them.", "values": {"electron_mass_mₑ": 0.46, "electron_masses_by_direction_mₑ": {"along b": 0.41, "along c": 0.43, "along a": 0.59}, "electron_density_of_states_mass_mₑ": 0.29, "effective_density_of_conduction_states_at_300_K_per_cm3": 4e+18, "conduction_bottom_at": "Γ", "distance_to_the_next_conduction_band_of_its_spin_eV": 0.6, "distance_to_the_conduction_bottom_of_the_other_spin_eV": 0.62, "hole_mass_mₑ": "over 50", "hole_masses_by_direction_mₑ": {"along a": "over 50", "along b": "over 50", "along c": "over 50"}, "hole_density_of_states_mass_mₑ": 35, "effective_density_of_valence_states_at_300_K_per_cm3": 5.1e+21, "valence_top_at": "Γ", "distance_to_the_next_valence_band_of_its_spin_eV": 0.0, "distance_to_the_valence_top_of_the_other_spin_eV": "over 3"}, "structure": {"cell": {"a": 7.063, "b": 5.543, "c": 9.822}, "sites": [["Eu", "4c", 0.0073, 0.25, 0.1965], ["Eu", "4c", 0.3462, 0.25, 0.927], ["Si", "4c", 0.278, 0.25, 0.5779], ["O", "4c", 0.0072, 0.25, 0.9226], ["O", "4c", 0.1901, 0.25, 0.4225], ["O", "8d", 0.1931, 0.0092, 0.6506]], "relaxed_in": "r²SCAN", "starting_structure": "a calculated one from the Materials Project"}, "ground_state": {"method": "r²SCAN", "program": "dft", "energy_above_hull_meV_per_atom": 10, "magnetic_order": "ferromagnetic"}, "notes_on_the_results": {"notes": ["Holes, whose edge lies at Γ: 75 mₑ along a, 260 along b and 330 along c, with a harmonic mean of 150. Their density-of-states mass, that of one band with both spins which would hold as many carriers as all their valleys do, is 34.6 mₑ. At the edge's own wavevector, the next band of its spin lies 0.02 eV lower. Among the states within 0.1 eV of the edge, that vertical distance falls to zero. The other spin's edge lies about 4.76 eV lower.", "The gap of these bands, 0.32 eV, is well under HSE06's, 2.19, so their edges may be other states than the real ones, or have other shapes.", "The remaining notes are on the crystal's structure and ground state.", "The crystal lies 10 meV per atom above another structure of this formula, one from the Materials Project in space group P2_1/c."]}, "run_times": {"this_property": ["r²SCAN single point with band energies, 6 runs (28 atoms, 108 k-points, spin-polarised): from 31 s (bands at 36 k-points) to 2.1 min (bands at 320 k-points) on 16 vCPUs (AMD EPYC), summing to 6.9 min.", "BoltzTraP2, band interpolation and Boltzmann transport (28 atoms, 29 bands, 189 irreducible k-points): 20 s on 4 vCPUs (AMD EPYC).", "Together these used 1.9 vCPU-hours."]}}